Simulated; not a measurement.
{"formula": "Ba2InGaO5", "space_group": "Imma", "property": "point defect", "of": {"defect": "Mg on In's site"}, "method": {"name": "r²SCAN supercell at one k-point, searched from several starting structures in PBEsol, relaxed in VASP, given its energies by single points in our DFT code, corrected for its size, and set against HSE06's band edges", "program": "VASP 6.6.1 for the supercells' structures, with our DFT code for their energies, our DFT code for the band edges and the permittivity, and pydefect 0.10.1 for the correction", "known_error": "Twenty-four acceptors' levels were 0.26 eV from measured ones on average, and mostly too deep, and localised holes were up to 0.8 eV too deep; formation energies were 0.5 eV off for Schottky and Frenkel pairs, nearly all in halides, and a like calculation of neutral oxygen vacancies was 0.8 eV off. All those tests but the oxygen vacancies' had VASP's energies for the supercells, and not our DFT code's. The cells weren't relaxed again in our DFT code, which would usually change the energies only slightly. A capture's relaxation and emission peak are more sensitive to that."}, "notes": ["Charges from +1 to −1 were calculated, in a supercell of 90 atoms whose images lie 12.2 Å apart. There, at one mean-value k-point, away from Γ, VASP relaxed ten defect structures with PBEsol, and then, with r²SCAN, the best at each charge that the defect held. A relaxation stops, often at its first step in the second functional, once it is predicted to gain under 4 meV more in the first or 8 meV in the second, and that gain is counted. One that runs out of steps may have up to 50 meV left. The size correction (after Kumagai and Oba) uses a static permittivity of 14.2 to 20.0 by axis.", "The remaining notes are on the crystal's structure and ground state.", "The gap of an oxide of Zn, Cd, In or tetravalent Sn in r²SCAN is often half the real one."], "caution": "Some of these results are doubtful; see the notes after them.", "structure": {"cell": {"a": 5.939, "b": 15.535, "c": 6.136}, "sites": [["Ba", "8h", 0, 0.1191, 0.5057], ["In", "4a", 0, 0, 0], ["Ga", "4e", 0, 0.25, 0.0651], ["O", "4c", 0.25, 0.25, 0.25], ["O", "8g", 0.25, 0.0113, 0.25], ["O", "8h", 0, 0.1459, 0.9296]], "relaxed_in": "r²SCAN", "starting_structure": "a calculated one from the Materials Project"}, "values": {"host_band_gap_eV": 2.91, "stable_charges": null, "transition_levels": [{"charges": "0/-1", "above_valence_band_eV": null, "below_conduction_band_eV": null}], "formation_energy_with_fermi_level_at_valence_band_top_eV": {"+1": null, "0": 1.24, "-1": 1.69}, "formation_energy_with_fermi_level_in_mid_gap_eV": 0.24, "growth_for_these_energies": {"favours_the_defect": "most", "chemical_potentials_from_elements_at_0_K_eV": {"Mg": -4.85, "In": -3.33}, "in_equilibrium_with": ["O₂ gas at 1000 K and 1 bar", "solid Ba₄Ga₂O₇ from the Materials Project", "solid MgO from the Materials Project"]}, "unpaired_electrons": {"0": 1, "-1": 0}, "capture_of_a_carrier": {"charge_before": 0, "captures": "electron", "zero_phonon_line_eV": 2.45, "relaxation_energy_eV": 0.9, "mean_phonon_energy_meV": 47, "huang_rhys_factor": 19.0, "classical_barrier_to_nonradiative_capture_eV": 0.67, "emission_peak_if_radiative_eV": 1.55, "emission_width_at_300_K_eV": 0.57}}, "ground_state": {"method": "r²SCAN", "program": "our DFT code", "energy_above_hull_meV_per_atom": 0, "magnetic_order": "none"}, "notes_on_the_results": {"notes": ["Aligned by the mean electrostatic potential, HSE06's valence-band top lies 0.60 eV below r²SCAN's, and its conduction-band bottom 0.23 eV above r²SCAN's, whose gap is 2.08 eV with the supercell's settings. Unless it is said below, a deep level stays put while those edges move, so its depth changes by that edge's shift.", "The formation energies and levels are from single points in our DFT code with r²SCAN, at the same k-point, on the structures that VASP relaxed: the perfect cell's and the defect's at charges of +1 and −1, and also as the trapped hole distorts it. The elements' energies are our DFT code's too, as the chemical potentials are. The structures, the spins, the orbitals that decide which states count and the relaxation that follows a capture are VASP's. So are r²SCAN's own gap and band edges above. Any other structure's energy is VASP's, plus the two codes' difference at the nearest of those charges.", "At the level (0/−1) the hole is localised on a pair of O that were 2.92 Å apart. Its energy is taken from the orbital that it empties, in the distorted cell with that orbital filled, since r²SCAN would spread it out, and moves with the valence-band top from r²SCAN to HSE06. It isn't known whether the defect can turn positive, since no starting structure put a second hole into the first one's distortion.", "At a charge of −1, it has 6 O at 2.11 to 2.28 Å, where In had 6 O at 2.14 to 2.31 Å. At a charge of 0 the defect has the localised hole. It is shared by two O, which close from 2.92 to 2.66 Å and hold 43% and 35% of its orbital.", "At a charge of +1 it or the atoms near it can rearrange, but the best such structure that was found didn't come out stable: it has 6 O at 1.95 to 2.35 Å, where In had 6 O at 2.14 to 2.31 Å, and lies 0.3 Å off the site, and one O atom has moved 0.9 Å off its site, and two O have formed a bond of 1.55 Å.", "At a charge of 0 the defect can capture an electron from the conduction-band bottom, which frees 2.45 eV. The atoms then move, by 2.9 amu^½ Å in mass-weighted distance, and give 0.90 eV to phonons, so the emission peaks at 1.55 eV. Of that relaxation, 0.32 eV is the correction for the cell's size, mostly for the ions' polarisation beyond it. The motion and its forces are only those within the cell. By the forces that set off that motion, the phonons' mean energy is 47 meV, and so the Huang–Rhys factor is 19. That makes the band 0.49 eV wide at half its height in the cold, and 0.57 eV at 300 K. The two states' parabolas cross 0.67 eV up, which is the classical barrier to capture without light. Any error in HSE06's gap passes into these energies. Stiff modes rule the phonons' mean energy, so the Huang–Rhys factor is a lower bound. In our tests in GaN, this method's emission peaks were 0.15 to 0.9 eV too low.", "O₂ is taken as no richer than at 1000 K and 1 bar, and all else is at 0 K. With the Fermi level less than 1.21 eV below the conduction-band bottom its energy is below zero, so it would form until it had pushed the Fermi level back.", "Only the nearest neighbours are listed, so longer bonds may be left out. HSE06 often makes so wide a gap too narrow, by a few tenths of an eV or, in the widest, by over 2 eV, so levels may lie further from one edge or both than is given, and one just inside the true gap may be missed. The edges' error also passes into the formation energies of charged states, and of those with a shallow or localised carrier.", "With two or more holes, this defect may have a lower structure than the search found, since two O atoms can then bond, and not every pair was tried. So the values that this is likeliest to change aren't given, and the others are for the structures that were found.", "The remaining notes are on the crystal's structure and ground state.", "The crystal's relaxation began in space group Ima2 with 18 atoms in the primitive cell, and ended within 0.03 Å of the higher symmetry of space group Imma."]}, "run_times": {"this_property": ["Our DFT code, r²SCAN single point, 6 runs: from 20 s (18 atoms, 32 k-points) to 76 s (90 atoms, 1 k-point, charged cell) on 4 vCPUs, summing to 5.5 min.", "Our DFT code, HSE06 single point (18 atoms, 32 k-points): 62 s on 16 vCPUs (AMD EPYC).", "Our DFT code, r²SCAN single point with band energies, 2 runs (18 atoms, 64 k-points): 27 s (bands at 4 k-points) and 28 s (bands at 15 k-points) on 4 vCPUs.", "Our DFT code, r²SCAN DFPT Γ-point phonons, permittivity and Born charges with their ground state (18 atoms, 64 k-points, further k-points of its own for the field's response): 2.1 min on 16 vCPUs (Intel Xeon).", "pydefect, finite-size charge corrections, 16 runs: 2 to 4 s each on 4 vCPUs, summing to 46 s.", "Its runs, timed or not, include those on the perfect crystal, and any on an element, but not those behind its hull of competing phases."]}}